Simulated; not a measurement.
{"formula": "Ca4Th3PuN8", "space_group": "R-3m", "property": "magnetic ground state among collinear orders", "method": {"name": "r²SCAN", "program": "dft", "known_error": "On compounds of Ce, Yb and the actinides in our tests, it told rightly whether a magnet has a net moment or is an antiferromagnet in 29 of 41, and gave moments to 30 of 43 that have no magnetic order."}, "notes": ["The moments are spins alone, and a site's is that within a sphere whose radius is about 0.4 of its atom's shortest bond.", "A label such as N2 counts that element's sites, in the structure's order.", "The values with spin–orbit coupling rest on a further run, with no atom moved and the spins started along c. All the others leave it out. A small change in an actinide's spin doesn't show that the coupling matters little.", "A partly filled 5f shell has several states in r²SCAN, and a calculation can end in one that is up to 0.1 eV per atom above the lowest, with another gap and another ranking of the magnetic orders.", "The moments on plutonium are the spins alone, without the orbital moment, which opposes the spin and is usually as large or larger. The real moments on plutonium, and their order, may be quite different, or they may vanish.", "r²SCAN puts the filled 5f levels of plutonium too high and the empty ones too low, so the real gap may be much wider than r²SCAN's.", "With spin–orbit coupling a gap in r²SCAN is usually too narrow, so it needn't be nearer the real one than the gap without."], "caution": "Some of these results are doubtful; see the notes after them.", "structure": {"cell": {"a": 7.249, "c": 17.322}, "sites": [["Ca", "3a", 0, 0, 0], ["Ca", "9e", 0.5, 0, 0], ["Th", "9d", 0.5, 0, 0.5], ["Pu", "3b", 0, 0, 0.5], ["N", "6c", 0, 0, 0.2418], ["N", "18h", 0.1631, 0.8369, 0.5744]], "relaxed_in": "r²SCAN", "starting_structure": "a calculated one from the Alexandria database"}, "values": {"magnetic_order": "ferromagnetic", "kind_of_order_is_decided_in_this_method": false, "net_moment_μB_per_formula_unit": 4.0, "magnetisation_T": 0.18, "site_moments_μB": {"Pu": 3.7, "N2": -0.04}, "with_spin_orbit": {"sizes_of_spin_moments_μB": {"Pu": 3.5}, "net_spin_moment_μB_per_formula_unit": 3.86}, "without_it_on_the_same_k_points": {"sizes_of_spin_moments_μB": {"Pu": 3.7}, "net_spin_moment_μB_per_formula_unit": 4.0}, "list_of_orders": [{"order": "spins opposed in 1/3 of the Pu–Pu pairs at 7.13 Å", "energy_meV_per_magnetic_atom": -4.2}, {"order": "spins opposed in 2/3 of the Pu–Pu pairs at 7.13 Å", "energy_meV_per_magnetic_atom": -3.3}, {"order": "spins opposed in all of the Pu–Pu pairs at 7.13 Å", "energy_meV_per_magnetic_atom": -1.1}, {"order": "parallel spins", "energy_meV_per_magnetic_atom": 0}]}, "ground_state": {"method": "r²SCAN", "program": "dft", "energy_above_hull_meV_per_atom": 24}, "notes_on_the_results": {"notes": ["By their coarse meshes of k-points, the list's energies can be several meV off.", "The magnetic order is undecided, since the lowest states are too close to rank with confidence. One of them has opposed spins and no net moment, and the values are for another.", "This is the lowest state found from four collinear starts. The list's distances and energies, per Pu, are from rougher runs with fewer k-points, on the structure to which parallel spins first relaxed. With the two compared states relaxed and with the full k-points, the best other state lies 0.9 meV per Pu higher. The gap depends on the order: in r²SCAN and on the same k-points, another state, with opposed spins and no net moment, has a gap that is 0.19 eV wider.", "Parallel spins gain 10.9 meV per Pu by a distortion that changes the crystal's symmetry, to which an opposed order led, and the comparison allows for that. Much of that gain may come from another filling of the f orbitals, and not from the atoms' moves.", "A distortion to a lower symmetry shifts atoms by up to 0.04 Å, which is averaged out in the structure that is given. Before that averaging, Pu has 6 N (2 at 2.38 and 4 at 2.44 Å)."]}}